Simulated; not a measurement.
{"formula": "Re3S4Br", "space_group": "P2_1/c", "property": "elastic stiffness", "method": {"name": "r²SCAN, from the stresses under strains of about 1% with the atoms relaxed, at 0 K", "program": "dft", "known_error": "In our tests of r²SCAN on semiconductors and insulators without moments, the bulk modulus was typically 6% from the measured one (167 crystals), and the shear modulus 4%, mostly too high (57)."}, "notes": ["The constants are the independent ones, in Voigt's notation, with x along a and y in the plane of a and b.", "The first three moduli are a polycrystal's, as Hill's means of Reuss's and Voigt's bounds, and they give the sound speeds and the Debye temperature. The hydrostatic bulk modulus is a single crystal's, in the limit of zero pressure. The minimum conductivity is Cahill's estimate of what vibrations alone would carry in the same solid fully disordered, at high temperature, and isn't the crystal's.", "An elastically stable crystal can still have unstable vibrations.", "The values leave out spin–orbit coupling.", "The remaining notes are on the crystal's structure and ground state.", "The gap in r²SCAN is typically 20 to 30% too narrow, by our tests."], "caution": "Some of these results are doubtful; see the notes after them.", "values": {"bulk_modulus_GPa": 20.0, "shear_modulus_GPa": 16.7, "young_modulus_GPa": 39.2, "poisson_ratio": 0.17, "elastically_stable": true, "elastic_constants_GPa": {"C11": 117, "C12": 9.2, "C13": 5.2, "C22": 32.9, "C23": 13.4, "C33": 19.7, "C44": 28.8, "C55": 13.1, "C66": 18.2, "C15": 1.0, "C25": -2.7, "C35": -6.4, "C46": -7.5}, "density_g_per_cm3": 6.65, "hydrostatic_bulk_modulus_GPa": 15.0, "bulk_modulus_bounds_GPa": [15.0, 25.0], "shear_modulus_bounds_GPa": [12.0, 21.4], "universal_anisotropy_index": 4.6, "bulk_over_shear_modulus": 1.2, "young_moduli_along_x_y_z_GPa": [113, 23.3, 12.0], "linear_compressibilities_along_x_y_z_per_TPa": [5.26, 10.3, 51.0], "longitudinal_sound_speed_km_per_s": 2.52, "transverse_sound_speed_km_per_s": 1.59, "mean_sound_speed_km_per_s": 1.75, "debye_temperature_K": 180, "minimum_lattice_thermal_conductivity_W_per_m_K": 0.38}, "structure": {"cell": {"a": 6.411, "b": 11.572, "c": 11.27, "beta": 113.59}, "sites": [["Re", "4e", 0.0327, 0.0638, 0.1556], ["Re", "4e", 0.0348, 0.1446, 0.9428], ["Re", "4e", 0.3065, 0.5226, 0.5617], ["S", "4e", 0.2232, 0.7122, 0.4681], ["S", "4e", 0.2746, 0.0585, 0.8479], ["S", "4e", 0.2836, 0.5952, 0.7541], ["S", "4e", 0.3471, 0.1693, 0.1493], ["Br", "4e", 0.0975, 0.1413, 0.3862]], "relaxed_in": "r²SCAN", "starting_structure": "a calculated one from the Materials Project"}, "ground_state": {"method": "r²SCAN", "program": "dft", "energy_above_hull_meV_per_atom": 0, "magnetic_order": "none"}, "notes_on_the_results": {"notes": ["The crystal is so anisotropic that its polycrystal's moduli are only a rough guide."]}, "run_times": {"this_property": ["r²SCAN relaxation in a fixed cell for the elastic constants, 9 runs (32 atoms, 36 k-points): from 2.0 min (4 steps) to 4.7 min (5 steps) on 16 vCPUs, summing to 29 min."]}}